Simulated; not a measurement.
{"formula": "NaI", "space_group": "Fm-3m", "property": "the elastic constants, and the bulk, shear and Young's moduli", "method": {"name": "small strains, starting from the crystal as relaxed in rev-vdW-DF2", "program": "VASP 6.6.1", "run_in": "rev-vdW-DF2", "as_run": ["VASP strained the relaxed crystal, in rev-vdW-DF2."], "in_general": "The cell is strained slightly along each independent direction, its atoms are relaxed, and the elastic constants are read from the stresses, in the ground state's own method and magnetic order. The moduli are Hill's means for a dense polycrystal at 0 K. They say how a perfect crystal gives at first, and nothing of when it yields or breaks. Our DFT code, VASP or ABINIT gives the forces and stresses, and our own scripts fit the constants to them. Outside our DFT code they also relax the atoms, and they correct VASP's stress for its cutoff."}, "notes": ["VASP strained the relaxed crystal, in rev-vdW-DF2."], "structure": {"cell": {"a": 6.442}, "sites": [["Na", "4a", 0, 0, 0], ["I", "4b", 0.5, 0.5, 0.5]], "relaxed_in": "rev-vdW-DF2", "starting_structure": "a measured one from the Crystallography Open Database"}, "values": {"bulk_modulus_in_GPa": 17, "shear_modulus_in_GPa": 10, "Young's_modulus_in_GPa": 25}, "notes_on_the_results": {"notes": ["Elastic constants in GPa (atoms relaxed under strains of about 1%): C₁₁ = 36.4, C₁₂ = 7.2, C₄₄ = 7.5.", "A polycrystal, by Hill's mean: bulk modulus 16.9 GPa, shear modulus 9.8 GPa, Young's modulus 24.7 GPa, Poisson's ratio 0.26."]}, "run_times": {"this_calculation": ["The learned potential PET-OMat, finite-difference Hessian to precondition DFT's relaxation, 2 runs (2 atoms): 1 s each on 4 vCPUs (AMD EPYC).", "VASP, rev-vdW-DF2 relaxation in a fixed cell for the elastic constants, 2 runs (2 atoms, 7×7×7 k-mesh, 1 step): 16 to 17 s each on 16 vCPUs (AMD EPYC).", "Together these used 8.9 vCPU-minutes."]}}